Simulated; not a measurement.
{"formula": "Cs4PbGe3Br12", "space_group": "Im-3m", "property": "Bader charges", "method": {"name": "r²SCAN+rVV10, with Bader's analysis of the density", "program": "our DFT code", "known_error": "In our tests on over 100 crystals, our DFT code's and VASP's mean charges of an element differed by 0.01 e in the median, and by about 0.3 e at most, in perchlorates, where our DFT code's match a calculation with all the electrons."}, "notes": ["A Bader charge is not an oxidation state: in a salt it's usually smaller, and in an alloy it also counts how the atoms share the space.", "Our own script averages the atoms' charges, and gives any maximum of the density on a bond between two like atoms of a non-metal or metalloid to those atoms.", "The values leave out spin–orbit coupling.", "The remaining notes are on the crystal's structure and ground state.", "The ground state's two gaps alone don't show whether spin–orbit coupling has inverted the bands.", "Without spin–orbit coupling, the gap in r²SCAN+rVV10 of a compound of Pb, Bi or Po can be far wider than the real one, as it is in PbTe and Bi₂Te₃.", "With spin–orbit coupling a gap in r²SCAN+rVV10 is usually too narrow, unless the bands are inverted, so it needn't be nearer the real one than the gap without."], "values": {"mean_charges_e": {"Cs": 0.87, "Pb": 1.15, "Ge": 1.01, "Br": -0.64}, "mean_basin_volumes_Å3": {"Cs": 40.7, "Pb": 23.0, "Ge": 17.0, "Br": 38.6}}, "structure": {"cell": {"a": 11.187}, "sites": [["Cs", "8c", 0.25, 0.25, 0.25], ["Pb", "2a", 0, 0, 0], ["Ge", "6b", 0, 0.5, 0.5], ["Br", "12d", 0.25, 0, 0.5], ["Br", "12e", 0.2595, 0, 0]], "relaxed_in": "r²SCAN+rVV10", "starting_structure": "a calculated one from the Alexandria database"}, "ground_state": {"method": "r²SCAN+rVV10", "program": "our DFT code", "energy_above_hull_meV_per_atom": 22, "magnetic_order": "none"}, "run_times": {"this_property": ["Our DFT code, r²SCAN+rVV10 single point with Bader charges (20 atoms, 4×4×4 k-mesh): 60 s on 4 vCPUs (Intel Xeon)."]}}